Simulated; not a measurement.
{"formula": "Tl4CaU3O12", "space_group": "Im-3m", "property": "refractive index and optical absorption", "method": {"name": "r²SCAN by independent particles, moved to HSE06's gap, without excitons, local fields, phonons or spin–orbit coupling", "program": "dft", "known_error": "In our tests on 54 crystals with direct gaps over 1.2 eV, it missed the refractive index measured below the gap by 3% on average, while Abbe numbers were about a quarter too high, and absorption near the edge was often only half the measured."}, "notes": ["The onsets share the error of HSE06's gap. In our three tests on gaps that end in an empty f level, HSE06 without spin–orbit coupling lay 0 to 1.1 eV above the measured optical gap.", "The remaining notes are on the crystal's structure and ground state.", "Where empty 5f levels set the gap, that in r²SCAN can be far narrower than a hybrid functional's, and we haven't tested it against measurement.", "With spin–orbit coupling a gap in r²SCAN is usually too narrow, so it needn't be nearer the real one than the gap without."], "values": {"refractive_index_at_long_wavelengths": 2.26, "electronic_permittivity": 5.12, "refractive_index_at_589_nm": 2.35, "abbe_number": 18, "onset_of_direct_absorption_at_1_per_μm_eV": 3.42, "onset_above_band_gap_eV": 0.34, "onset_of_direct_absorption_at_10_per_μm_eV": 3.75, "direct_absorption_at_589_nm_per_μm": 0, "efficiency_of_an_ideal_solar_cell_0.5_μm_thick_by_direct_absorption_percent": 1.5}, "structure": {"cell": {"a": 8.67}, "sites": [["Tl", "8c", 0.25, 0.25, 0.25], ["Ca", "2a", 0, 0, 0], ["U", "6b", 0, 0.5, 0.5], ["O", "12d", 0.25, 0, 0.5], ["O", "12e", 0.2751, 0, 0]], "relaxed_in": "r²SCAN", "starting_structure": "a calculated one from the Alexandria database"}, "ground_state": {"method": "r²SCAN", "program": "dft", "energy_above_hull_meV_per_atom": 7, "magnetic_order": "none"}, "notes_on_the_results": {"notes": ["Every transition is moved up by 1.33 eV, which makes the least direct gap 3.32 eV, as in HSE06. The band gap in HSE06 is 3.08 eV, and without phonons nothing is absorbed between the two. The calculated cell is nearly 4 copies of a smaller one, whose bands it folds together, so the least direct gap here may be an indirect gap of that smaller cell.", "The transition across r²SCAN's least direct gap, at H in this cell's folded zone, is forbidden or nearly so: its Kane energy 2|p|²/m is under 0.01 eV. The first transition at that point whose mean Kane energy is 1 eV or more lies 1.08 eV higher.", "Up to 10 eV, the mean ε₂, smoothed by 0.1 eV, has peaks of 4.2 at 4.4 eV, 7.3 at 7.0 eV and 7.5 at 8.6 eV.", "Sunlight (AM1.5G) offers 1.4 mA/cm² above the band gap of 3.08 eV, of which a film 500 nm thick on a mirror, with no reflection at its front, absorbs 0.6 by direct transitions. With only the radiative loss of a perfect absorber with that gap, a film's efficiency would be 1.5%.", "With an empty 5f shell, the real absorption can begin far under HSE06's gap. UO₃'s begins about 1 eV under it (Wei et al., Chem. Sci. 16, 6744, 2025), and uranyl salts absorb from 2.5 eV (Skrodzki et al., Sci. Rep. 8, 11629, 2018), though our HSE06 gives UO₂F₂ a gap of 5.0 eV. If p, d or f levels of Tl and uranium form a band edge, spin–orbit coupling mixes them, which can brighten a weak or forbidden transition, though not one that parity forbids. r²SCAN misplaces the f levels of uranium, so the transitions from or to them are unreliable.", "Spin–orbit coupling, which is left out, narrows the band gap by 0.39 eV, and may move the onsets by as much. The Abbe number would be lower, with the edge so near to blue light. A solar cell's efficiency could be far from this one."]}, "run_times": {"this_property": ["HSE06 single point with band energies (20 atoms, 3×3×3 k-mesh, bands at 3 k-points): 97 s on 16 vCPUs (AMD EPYC).", "r²SCAN single point with independent-particle optics (20 atoms, 4×4×4 k-mesh, 196 bands, k·p interpolation between the k-points): 1.8 min on 4 vCPUs (Intel Xeon).", "r²SCAN single point with independent-particle optics (20 atoms, 4×4×4 k-mesh, 1 k-point for the optics, 71 empty bands): 29 s on 4 vCPUs (Intel Xeon).", "Together these used 35 vCPU-minutes."]}}